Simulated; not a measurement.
{"formula": "Y2CoGa3", "space_group": "Cm", "property": "magnetic moments under pressure", "method": {"name": "r²SCAN, from cells of slightly less and more volume with the shape and atoms relaxed, at 0 K", "program": "dft", "known_error": "In our tests of r²SCAN on three strongly magnetic metals, the net moment's fall with pressure was within 12% of the measured one in two of them, but three times too small in YFe₂, and in 29 crystals whose d ln m/d ln V was 1 or more, another meta-GGA found no magnetic order in half, and typically differed by a factor of two in the rest."}, "notes": ["The remaining notes are on the crystal's structure and ground state.", "r²SCAN puts the magnetic metals Cr, Fe and Co too low in energy beside many of their compounds, so one that has been made can seem unstable, most of all where that element is among its competing phases.", "A non-collinear magnetic order, of which none was calculated, may be lower.", "r²SCAN can give a metal moments that are too large, or that the real one lacks, and can choose the wrong order."], "caution": "The crystal's structure or ground state is in some doubt; see the notes after the results.", "values": {"log_moment_slope_with_log_volume": 1.09, "hydrostatic_bulk_modulus_GPa": 78.4}, "structure": {"cell": {"a": 10.322, "b": 4.353, "c": 7.205, "beta": 133.75}, "sites": [["Y", "2a", 0, 0, 0], ["Y", "2a", 0.0644, 0, 0.5605], ["Co", "2a", 0.3573, 0, 0.5277], ["Ga", "2a", 0.3637, 0, 0.1677], ["Ga", "2a", 0.674, 0, 0.9421], ["Ga", "2a", 0.7052, 0, 0.4142]], "relaxed_in": "r²SCAN", "starting_structure": "a calculated one from the Alexandria database"}, "ground_state": {"method": "r²SCAN", "program": "dft", "energy_above_hull_meV_per_atom": 58, "magnetic_order": "antiferromagnetic"}, "notes_on_the_results": {"notes": ["With 2% less and more volume (steps of 0.02 in ln V), and the shape and atoms relaxed, in the same magnetic order, the pressure changes by +1.63 and −1.50 GPa, which is a bulk modulus of 78.4 GPa. Each 1% of volume changes a by 0.37%, b by 0.22% and c by 0.46%, and the angles too.", "The integral of the spin density's size, which is 0.36 μB per atom, changes by −2.26% when squeezed and by +2.10% when stretched, so d ln m/d ln V is 1.09.", "The remaining notes are on the crystal's structure and ground state.", "Another structure of this formula, one built by analogy with a form of Er₂CoGa₃, in space group P6_3/mmc, lies 37 meV per atom below the crystal."]}, "run_times": {"this_property": ["r²SCAN relaxation in a fixed cell, 9 runs (12 atoms, 462 k-points, spin-polarised): from 2.0 min (2 steps) to 5.7 min (4 steps) on 16 vCPUs (Intel Xeon), summing to 36 min."]}}